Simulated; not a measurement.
{"formula": "Rb2SbB3O8", "space_group": "P2_1/c", "property": "Bader charges", "method": {"name": "r²SCAN, with Bader's analysis of the density", "program": "our DFT code", "known_error": "In our tests on over 100 crystals, our DFT code's and VASP's mean charges of an element differed by 0.01 e in the median, and by about 0.3 e at most, in perchlorates, where our DFT code's match a calculation with all the electrons."}, "notes": ["Sites are numbered by element in the order of the structure's list, and are given only where an element's atoms differ by 0.05 e or more.", "A Bader charge is not an oxidation state: in a salt it's usually smaller, and in an alloy it also counts how the atoms share the space.", "Our own script averages the atoms' charges, and gives any maximum of the density on a bond between two like atoms of a non-metal or metalloid to those atoms.", "The values leave out spin–orbit coupling.", "The remaining notes are on the crystal's structure and ground state.", "The gap in r²SCAN is typically 20 to 30% too narrow, by our tests."], "structure": {"cell": {"a": 5.97, "b": 11.368, "c": 11.376, "beta": 103.67}, "sites": [["Rb", "4e", 0.2103, 0.0995, 0.416], ["Rb", "4e", 0.2504, 0.0977, 0.0175], ["Sb", "4e", 0.3695, 0.6902, 0.7193], ["B", "4e", 0.0989, 0.1666, 0.7073], ["B", "4e", 0.2423, 0.7405, 0.4468], ["B", "4e", 0.3332, 0.5237, 0.2046], ["O", "4e", 0.0155, 0.736, 0.9015], ["O", "4e", 0.0479, 0.6526, 0.7068], ["O", "4e", 0.1507, 0.0499, 0.6631], ["O", "4e", 0.2907, 0.641, 0.1806], ["O", "4e", 0.3094, 0.2276, 0.7701], ["O", "4e", 0.3078, 0.6614, 0.5416], ["O", "4e", 0.4159, 0.7153, 0.8979], ["O", "4e", 0.4506, 0.5175, 0.7403]], "relaxed_in": "r²SCAN", "starting_structure": "a measured one from the Crystallography Open Database"}, "values": {"mean_charges_e": {"Rb": 0.89, "Sb": 3.16, "B": 2.43, "O": -1.53}, "charges_of_unlike_sites_e": {"O1": -1.64, "O2": -1.44, "O3": -1.64, "O4": -1.52, "O5": -1.45, "O6": -1.51, "O7": -1.5, "O8": -1.5}, "mean_basin_volumes_Å3": {"Rb": 25.2, "Sb": 8.8, "B": 1.5, "O": 15.3}}, "ground_state": {"method": "r²SCAN", "program": "our DFT code", "energy_above_hull_meV_per_atom": 0, "magnetic_order": "none"}, "run_times": {"this_property": ["Our DFT code, r²SCAN single point with Bader charges (56 atoms, 56 k-points): 60 s on 16 vCPUs (AMD EPYC)."]}}